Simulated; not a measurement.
{"formula": "ZnCo2O4", "space_group": "Fd-3m", "property": "relaxed structure and ground state", "method": {"name": "r²SCANh", "program": "dft", "in_general": "The crystal is relaxed with density functional theory in a plane-wave PAW code, using r²SCANh, a hybrid of r²SCAN with a tenth of exact exchange, with spin. DFT starts from a learned potential's guess (PET-MAD or PET-OMat) where that lies near the starting structure, and from the starting structure too where the guess goes far. A few collinear magnetic orders are tried wherever a moment survives, and the relaxation keeps the starting symmetry unless such an order lowers it. All this is at 0 K, for perfectly ordered crystals, without zero-point energy, spin–orbit coupling, a Hubbard U or long-range dispersion forces. Here r²SCAN relaxes each crystal first and searches its magnetic orders. r²SCANh then relaxes it again on a coarser k-mesh, and its energy is corrected to the usual mesh by the change that r²SCAN shows between the two. That leaves an error of about 2 meV per atom in an insulator, and up to 20 in a metal. Where both functionals give a crystal no moments and a gap of over 0.15 eV, and r²SCAN shows that the coarser mesh displaces its structure, that is corrected in the same way.", "caveats": ["The hcp Co that was compared keeps the crystal's symmetry. In our tests in HSE06, a state of its d orbitals with lower symmetry lay up to 0.11 eV per atom below that, though still above fcc Co.", "If this gap lies between the filled and the empty d levels of Co, a hybrid may overstate it, since in pyrite HSE06 sets such levels over 1 eV farther apart than GW does (Zhang and Jiang, 2021, Front. Chem. 9, 747972)."]}, "notes": ["The hcp Co that was compared keeps the crystal's symmetry. In our tests in HSE06, a state of its d orbitals with lower symmetry lay up to 0.11 eV per atom below that, though still above fcc Co."], "values": {"volume_Å3_per_atom": 9.27, "density_g_per_cm3": 6.32, "formation_energy_eV_per_atom": -1.569, "band_gap_eV": 3.2, "least_direct_gap_eV": 3.2, "magnetic_order": "none"}, "structure": {"origin_choice": 2, "cell": {"a": 8.038}, "sites": [["Zn", "8a", 0.125, 0.125, 0.125], ["Co", "16d", 0.5, 0.5, 0.5], ["O", "32e", 0.2642, 0.2642, 0.2642]], "relaxed_in": "r²SCANh", "starting_structure": "a calculated one from the Materials Project", "before_relaxation": {"space_group": "Fd-3m", "origin_choice": 2, "cell": {"a": 8.067}, "sites": [["Zn", "8a", 0.125, 0.125, 0.125], ["Co", "16d", 0.5, 0.5, 0.5], ["O", "32e", 0.2641, 0.2641, 0.2641]]}}, "notes_on_the_results": {"notes": ["Relaxed ZnCo₂O₄: space group Fd-3m, 14 atoms in the primitive cell, 9.27 Å³ per atom, 6.32 g/cm³", "Neighbours: Zn has 4 O at 1.94 Å [ZnO₄ tetrahedron]. Co has 6 O at 1.90 Å [CoO₆ octahedron, angles 83 to 97°]. O has 3 Co at 1.90 Å and 1 Zn at 1.94 Å. The shortest Co–Co distance is 2.84 Å, Zn–Co 3.33 Å and Zn–Zn 3.48 Å.", "Formation energy: −1.569 eV per atom, from hcp Zn (space group P6_3/mmc), ferromagnetic fcc Co (space group Fm-3m; r²SCANh puts this form 136 meV per atom lower than hcp Co) and O₂ molecules.", "Magnetism: no moments. No lower state with moments came from a search in r²SCAN, or from a start with high spins in r²SCANh.", "r²SCAN had relaxed the crystal to 9.35 Å³ per atom.", "Band gap (r²SCANh): 3.20 eV, direct, at a point near k = (0.97, 0, 0). If this gap lies between the filled and the empty d levels of Co, a hybrid may overstate it, since in pyrite HSE06 sets such levels over 1 eV farther apart than GW does (Zhang and Jiang, 2021, Front. Chem. 9, 747972). On this structure r²SCAN's gap is 1.67 eV, and direct. Here k is in the reciprocal axes of the conventional cell."]}, "run_times": {"this_calculation": ["r²SCAN single point, 10 runs: from 3 s (14 atoms, 4×4×4 k-mesh, light settings) to 24 s (28 atoms, 64 k-points, spin-polarised, light settings) on 4 vCPUs (AMD EPYC), summing to 99 s.", "r²SCAN relaxation (14 atoms, 4×4×4 k-mesh, 4 steps): 5 s on 4 vCPUs (AMD EPYC).", "r²SCANh single point, 2 runs (14 atoms, 4×4×4 k-mesh): 10 s and 19 s (spin-polarised) on 16 vCPUs (Intel Xeon).", "PBEsol+U single point (14 atoms, 3×3×3 k-mesh, spin-polarised): 2 s on 4 vCPUs (AMD EPYC).", "PBEsol+U search for the lowest filling of the orbitals (14 atoms, 3×3×3 k-mesh, spin-polarised, light settings): 72 s on 4 vCPUs (Intel Xeon).", "PBEsol+U single point, 3 runs (14 atoms, 3×3×3 k-mesh, spin-polarised): 3 to 7 s each on 4 vCPUs, summing to 14 s.", "r²SCANh single point (14 atoms, 4×4×4 k-mesh, spin-polarised): 27 s on 16 vCPUs (AMD EPYC).", "r²SCANh relaxation (14 atoms, 4×4×4 k-mesh, 5 steps): 19 s on 16 vCPUs (AMD EPYC).", "r²SCAN single point with band energies, 3 runs (14 atoms, 4×4×4 k-mesh): from 4 s (bands at 19 k-points) to 5 s (bands at 34 k-points) on 4 vCPUs (AMD EPYC), summing to 13 s.", "r²SCANh single point with band energies (14 atoms, 4×4×4 k-mesh, bands at 2 k-points): 31 s on 16 vCPUs (Intel Xeon).", "Together these used 42 vCPU-minutes."]}}